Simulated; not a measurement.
{"property": "formation energy and charge levels of a defect in a 2D semiconductor or insulator", "host": "monolayer GaS (GaSe type)", "formula": "GaS", "defect": "the atoms of O₂ on a site of S", "symbol": "O₂_S", "series": ["Groups on a site of S, in monolayer GaS, with what is put in changing", "Monolayers with O₂ on the site of an anion, with the host changing"], "method": "Plane-wave PAW DFT in our DFT code, on a free-standing monolayer that repeats only in its plane, with no symmetry and no vibrations. r²SCAN+rVV10 made 82 rough relaxations in a cell of 48 sites at one k-point, from different sites, remade bonds, random moves and net spins, and from the lowest neutral shapes among 120 relaxations in the learned potential PET-MAD and in another. r²SCAN+rVV10 relaxed the lowest few at each charge in the main cell of 144 sites at Γ, and HSE06, which has no dispersion here, relaxed the lowest few of those, and each charge's shape at the next. r²SCAN+rVV10 also tried HSE06's lowest. rev-vdW-DF2 relaxed only r²SCAN+rVV10's lowest, or failing that HSE06's. Each of these three functionals has its own lattice, which is held. Forces were brought under 0.025 eV/Å. The charges from −2 to +2 were tried. The screened hybrid is a single point on HSE06's structure. It is r²SCAN with a share of exact exchange that follows the sheet's calculated screening, from 15% at short range to 100% at long range. Spin–orbit coupling is only in the values that name it, which are single points with any moment along the normal. Each listed charge's lowest state in the main cell was tested by our DFT code's search for lower electronic states. A charged cell is corrected to a lone defect by our own form of the dielectric-slab correction (after Komsa and others, Phys. Rev. X 4, 031044), with r²SCAN+rVV10's static polarisabilities and the far atoms' potentials.", "lab_check_and_known_error": "This kind missed its lab check for levels, sites and ionisation energies, and passed it for the type of doping. The levels were measured by tunnelling in Mo and W dichalcogenides on substrates, while these sheets are free, and are themselves uncertain by 0.1 to 0.35 eV. With spin–orbit shifts added, HSE06's one-electron levels missed 21 measured depths by 0.30 eV on average (14% of the gap, against a mark of 10%), mostly by being shallower, and ordered 87% of clearly different pairs rightly. Its charge transition levels missed 12 by 0.29 eV (15%), the screened hybrid's by 0.27 (14%), and both ordered only 55% rightly. HSE06 had the measured type of doping in 24 of 26 cases, and the site, shape or spin in 10 of 14, some of them measured on thicker crystals, and two hosts' ionisation energies missed by 3% on average. Before doubtful measurements were set aside those were 25 of 29, 10 of 15 and, for three hosts, 6%. No formation energy was checked against a measurement. In r²SCAN+rVV10, and mostly in Mo and W dichalcogenides, a cell about twice as large moved formation energies and levels by 0.02 eV on average (under 1% of the mean energy or gap), though a shallow carrier's can move by 0.2. In that functional VASP repeated 49 formation energies to 0.02 eV on average (0.7% of their mean size), and 99 levels to under 0.01 eV (0.3% of the gap). In 59 cases from across this kind, a search with three times the starts found an HSE06 state that was over 0.1 eV lower (4% of a typical gap) at 10 of 195 charges, by up to 0.85 eV, though at none in a Mo or W dichalcogenide.", "definitions": "A defect counts as named while its guests stay near their sites and no other atom leaves its own by most of a bond. Other defects of the same atoms, such as swaps, weren't searched in full. Charge transition levels are thermodynamic, between the lowest shapes and spins found at each charge, and include the weakly screened energy of charging a sheet in vacuum. Of the band gaps, only the screened hybrid's and G₀W₀'s have that energy too, so a level just beyond another method's edge (a negative depth) can be inside a free sheet's gap. The screened hybrid's depths can be a few tenths of an eV too large, as its gap is mostly wider than G₀W₀'s and lacks spin–orbit coupling. A substrate or a dielectric would narrow the gap, and make donors and acceptors shallower. A carrier spreads over the cell if its mean weight on the outer half of the atoms is over 60% of that on all. A charge that is only such a carrier isn't counted, and a method that doesn't hold a charge has no value for its levels. A defect that is positive at mid-gap acts as a donor, and one that is negative as an acceptor, while a neutral one may still be a deep trap. There two charges are given where a level lies within 0.1 eV, and a neutral defect's spread carrier counts as given up. The screening length is 2π times the in-plane polarisability. One-electron levels are Kohn–Sham eigenvalues above that method's valence band, aligned by the far atoms with no charge correction. They're among the ten bands on either side of the last filled one, less those that spread over the cell. Without spin or spin–orbit coupling each holds two electrons. HSE06's solid reservoirs have r²SCAN+rVV10's cells, which are scaled to its own minimum unless they hold layers, chains or molecules. In a limit that is rich in one of the host's elements, the monolayer sets the other's, and no further compound is considered. A method in which the monolayer is unstable against its elements has no such limits. Heights count from the bent sheet, and nearest atoms are in Å from the defect's middle, with z along the normal. Moments are Hirshfeld's. A small v is a vacancy.", "notes": ["O₂_S(-2) fits the model of its charge poorly, so its correction is less sure.", "In r²SCAN+rVV10 the level to the charge +2 lies well inside the valence band, and isn't listed.", "At the charge +1, r²SCAN+rVV10 didn't hold a further hole at the defect."], "host_values": {"lattice_constants_Å": {"HSE06": [3.598], "r²SCAN+rVV10": [3.577], "rev-vdW-DF2": [3.61]}, "bonds_in_HSE06_Å": {"Ga–S": [2.33], "Ga–Ga": [2.46]}, "band_gap_eV": {"HSE06": 3.24, "screened hybrid": 4.29, "r²SCAN+rVV10": 2.81, "rev-vdW-DF2": 2.43, "r²SCAN+rVV10 with spin–orbit coupling": 2.8, "G₀W₀ from r²SCAN, on HSE06's structure": 4.25}, "valence_band_from_the_vacuum_eV": {"HSE06": -6.78, "screened hybrid": -7.34, "r²SCAN+rVV10": -6.49, "rev-vdW-DF2": -6.45, "r²SCAN+rVV10 with spin–orbit coupling": -6.49}, "static_screening_length_in_r²SCAN+rVV10_Å": 32.8, "carriers_trapped_by_the_perfect_sheet": {"about": "In the same cells and methods, the sheet with no defect was searched for a pair of holes or of electrons that traps itself, from joined atoms and broken bonds, and in HSE06 for a single carrier, from a few distortions. A positive depth means that they are lower trapped than in the band, and a negative one that the state is metastable. No barrier to trapping was calculated, and none of this was checked against a measurement.", "states": [{"carriers": "two electrons", "structure_in_HSE06": "Of the host's atoms, these have drawn together: Ga–Ga from 4.36 to 2.71 Å. Of the host's atoms, these have drawn apart: Ga–S from 2.33 to 3.26 Å and Ga–S from 2.33 to 3.27 Å.", "transition": "(0/-2)", "below_the_conduction_band_eV": {"HSE06": -0.64, "screened hybrid": -0.13, "r²SCAN+rVV10": -0.77}}, {"carriers": "a hole", "structure_in_HSE06": "No bond is made or broken. The largest moment is 0.12 μB, on Ga.", "transition": "(+1/0)", "above_the_valence_band_eV": {"HSE06": -0.27, "screened hybrid": 0.25}}, {"carriers": "two holes", "structure_in_HSE06": "Of the host's atoms, these have drawn apart: Ga–Ga from 2.46 to 4.32 Å.", "transition": "(+2/0)", "above_the_valence_band_eV": {"HSE06": -0.43, "screened hybrid": 0.01, "r²SCAN+rVV10": -0.83}}]}, "formation_energy_eV_per_formula_unit": {"HSE06": -1.55, "r²SCAN+rVV10": -1.46, "rev-vdW-DF2": -1.28}}, "formation_energy_when_neutral_eV": {"from O₂ gas and α-S": {"HSE06": -3.58, "r²SCAN+rVV10": -4.05, "rev-vdW-DF2": -3.86}, "on the two limits": "They are lower bounds, since a guest's own compounds with the host's elements may form first, which can raise them by several eV.", "Ga-rich, with O from O₂ gas": {"HSE06": -5.13, "r²SCAN+rVV10": -5.51, "rev-vdW-DF2": -5.14}, "S-rich, with O from O₂ gas": {"HSE06": -3.58, "r²SCAN+rVV10": -4.05, "rev-vdW-DF2": -3.86}}, "charge_with_the_Fermi_level_at_mid_gap": {"HSE06": "0", "screened hybrid": "0", "r²SCAN+rVV10": "0", "rev-vdW-DF2": "0"}, "charges_stable_within_the_gap": {"HSE06": [0], "screened hybrid": [0, -1]}, "charge_transition_levels": [{"transition": "(0/-1)", "from_the_vacuum_eV": {"HSE06": -3.36, "screened hybrid": -3.36, "r²SCAN+rVV10": -3.45, "rev-vdW-DF2": -3.85, "r²SCAN+rVV10 with spin–orbit coupling": -3.45}, "above_the_valence_band_eV": {"HSE06": 3.42, "screened hybrid": 3.98, "r²SCAN+rVV10": 3.05, "rev-vdW-DF2": 2.59, "r²SCAN+rVV10 with spin–orbit coupling": 3.04}, "below_the_conduction_band_eV": {"HSE06": -0.18, "screened hybrid": 0.31, "r²SCAN+rVV10": -0.24, "rev-vdW-DF2": -0.16, "r²SCAN+rVV10 with spin–orbit coupling": -0.24}}, {"transition": "(-1/-2)", "from_the_vacuum_eV": {"HSE06": -2.81, "screened hybrid": -2.85, "r²SCAN+rVV10": -2.83, "rev-vdW-DF2": -3.06, "r²SCAN+rVV10 with spin–orbit coupling": -2.82}, "above_the_valence_band_eV": {"HSE06": 3.96, "screened hybrid": 4.49, "r²SCAN+rVV10": 3.67, "rev-vdW-DF2": 3.38, "r²SCAN+rVV10 with spin–orbit coupling": 3.67}, "below_the_conduction_band_eV": {"HSE06": -0.73, "screened hybrid": -0.2, "r²SCAN+rVV10": -0.86, "rev-vdW-DF2": -0.95, "r²SCAN+rVV10 with spin–orbit coupling": -0.86}, "notes_on_the_results": {"caution": ["In HSE06 and the screened hybrid the perfect sheet's own level for trapped electrons is deeper than this one or within 0.2 eV of it, so in this step the defect holds them little better, if at all."]}}], "agreement_of_the_methods": "HSE06, r²SCAN+rVV10 and rev-vdW-DF2 agree on the sign of the formation energy from the elements, and span 0.47 eV, or 12% of the largest. HSE06, screened hybrid, r²SCAN+rVV10 and rev-vdW-DF2 agree on its charge at mid-gap. From the vacuum, the 4 functionals' (0/-1) levels span 0.49 eV, or 15% of HSE06's gap. From the vacuum, the 4 functionals' (-1/-2) levels span 0.25 eV, or 8% of HSE06's gap.", "states": [{"charge": 0, "method": "HSE06", "net_spin_μB": 0, "structure": "One O lies in the sheet's middle plane, in line with a site of Ga along the normal, with 2 Ga at 1.77 Å. One O lies 0.49 Å inwards from a site of S, with 3 Ga at 1.91 and 1.96 (×2) Å. Of the host's atoms, these have drawn apart: Ga–Ga from 2.46 to 3.46 Å.", "Bader_charges_e": ["O -1.36", "O -1.31"], "one_electron_levels_in_the_gap_eV": {"HSE06": ["3.16: empty, 58% on Ga, 37% on S, 5% on O"], "r²SCAN+rVV10 with spin–orbit coupling": ["2.70 (×2): empty"]}, "nearest_atoms": ["O -1.02 0.60 -0.12", "O 1.02 -0.60 1.72", "Ga -0.80 0.46 -1.87", "Ga -0.63 0.36 1.58", "Ga 1.02 -2.46 1.12", "Ga 2.63 0.33 1.12", "S -0.70 2.51 2.44", "S -0.77 2.65 -2.60", "S -2.53 -0.66 2.44", "S -2.68 -0.67 -2.59", "S 1.08 -0.63 -2.60", "Ga -2.50 3.52 -1.27", "S 4.50 -0.60 2.22", "S 2.76 -3.61 2.22", "S 2.76 2.42 2.19", "S -0.72 -3.61 2.20", "Ga -4.30 0.39 -1.27", "Ga -2.47 3.48 1.21", "Ga -4.25 0.39 1.21"]}, {"charge": -1, "method": "HSE06", "net_spin_μB": 1, "structure": "One O lies in the sheet's middle plane, bridging two atoms, with 2 Ga at 1.77 Å. One O lies 0.42 Å inwards and 0.11 Å sideways from a site of S, with 3 Ga at 1.88 and 1.97 (×2) Å. Around a taken site of S, Ga–Ga has closed from 3.60 to 3.03 Å. Of the host's atoms, these have drawn apart: Ga–Ga from 2.46 to 3.44 Å.", "largest_moments_μB": ["Ga 0.11", "Ga 0.11", "Ga 0.06", "Ga 0.06", "O 0.05", "Ga 0.05"], "Bader_charges_e": ["O -1.36", "O -1.31"], "one_electron_levels_in_the_gap_eV": {"HSE06": ["0.04: up, filled, 64% on S, 35% on Ga", "2.74: up, filled, 59% on Ga, 33% on S, 7% on O", "0.05 (×2): down, filled, 64% on S, 36% on Ga"], "r²SCAN+rVV10 with spin–orbit coupling": ["0.03 (×4): filled", "2.56: filled"]}, "charge_correction_eV": 0.75, "nearest_atoms": ["O -1.03 0.60 -0.06", "O 1.03 -0.60 1.81", "Ga -0.71 0.41 -1.79", "Ga -0.59 0.34 1.64", "Ga 1.21 -2.45 1.15", "Ga 2.72 0.17 1.15", "S -0.63 2.51 2.47", "S -2.50 -0.71 2.46", "S -0.67 2.58 -2.57", "S -2.58 -0.71 -2.57", "Ga -2.38 3.44 1.21", "Ga -2.40 3.47 -1.26", "Ga -4.17 0.33 1.21", "Ga -4.21 0.34 -1.26", "S 2.85 2.33 2.21", "S -0.60 -3.64 2.21", "S 1.17 -0.68 -2.50", "S 2.89 -3.71 2.28", "S 4.66 -0.65 2.28"]}, {"charge": -2, "method": "HSE06", "net_spin_μB": 0, "structure": "One O lies in the sheet's middle plane, bridging two atoms, with 2 Ga at 1.78 and 1.80 Å. One O lies 0.38 Å inwards and 0.35 Å sideways from a site of S, with 3 Ga at 1.81 and 2.03 (×2) Å. Of the host's atoms, these have drawn together: Ga–Ga from 3.60 to 2.56 Å. Of the host's atoms, these have drawn apart: Ga–Ga from 2.46 to 3.37 Å.", "Bader_charges_e": ["O -1.35", "O -1.31"], "one_electron_levels_in_the_gap_eV": {"HSE06": ["0.07: filled, 63% on S, 36% on Ga", "0.13: filled, 64% on S, 35% on Ga", "0.19: filled, 62% on S, 37% on Ga", "2.23: filled, 59% on Ga, 34% on S, 7% on O"], "r²SCAN+rVV10 with spin–orbit coupling": ["0.13 (×2): filled", "0.19 (×2): filled", "2.13 (×2): filled"]}, "charge_correction_eV": 3.06, "nearest_atoms": ["O -1.03 0.60 -0.06", "O 1.03 -0.60 1.89", "Ga -0.53 0.30 -1.74", "Ga -0.52 0.30 1.64", "Ga 1.61 -2.41 1.19", "Ga 2.90 -0.20 1.19", "S -0.46 2.47 -2.57", "S -2.37 -0.84 -2.57", "S -0.46 2.46 2.47", "S -2.37 -0.83 2.47", "Ga -2.18 3.35 -1.27", "Ga -2.18 3.35 1.19", "Ga -3.99 0.21 -1.27", "Ga -3.99 0.21 1.19", "S 3.06 2.16 2.24", "S -0.35 -3.74 2.24", "S 1.35 -0.78 -2.40"], "next_states_found": [{"higher_by_eV": {"HSE06": 0.13}, "net_spin_μB": 0, "structure": "One S lies 0.96 Å outwards and 0.58 Å sideways from a site of S, with 2 Ga at 2.20 and 2.29 Å. From it, that site's other neighbours are 1 Ga at 3.48 Å. One Ga lies 0.15 Å outwards and 0.99 Å sideways from a site of Ga, with 2 S at 2.29 and 2.45 Å and 2 Ga at 2.48 and 2.53 Å. From it, that site's other neighbours are 1 S at 3.23 Å. One O lies 0.26 Å from the sheet's middle plane, bridging two atoms, with 2 Ga at 1.78 and 1.80 Å. One O lies 0.49 Å inwards from a site of S, with 3 Ga at 1.94 (×2) and 1.95 Å. Of the host's atoms, these have drawn apart: Ga–Ga from 2.46 to 3.48 Å. The sheet bends by 0.2 Å across the cell."}]}], "lowest_neutral_shapes_of_the_search": [{"method": "r²SCAN+rVV10, roughly, in the small cell", "above_the_lowest_eV": 0.0, "net_spin_μB": 0, "structure": "One O lies in the sheet's middle plane, in line with a site of Ga along the normal, with 2 Ga at 1.77 Å. One O lies 0.45 Å inwards from a site of S, with 3 Ga at 1.91 and 1.96 (×2) Å. Of the host's atoms, these have drawn apart: Ga–Ga from 2.44 to 3.46 Å."}, {"method": "r²SCAN+rVV10, roughly, in the small cell", "above_the_lowest_eV": 2.18, "net_spin_μB": 0, "structure": "One O lies 0.61 Å inwards and 0.18 Å sideways from a site of S, with 3 Ga at 1.91 and 1.94 (×2) Å. One O lies 0.32 Å beyond the sheet's outer plane of atoms, with 1 S at 1.60 Å and 1 Ga at 1.86 Å. Of the host's atoms, these have drawn apart: Ga–S from 2.33 to 3.10 Å."}], "run_times": ["r²SCAN+rVV10 single point in our DFT code (48 atoms): 14 s on 4 vCPUs (AMD EPYC).", "r²SCAN+rVV10 rough relaxations of the search, up to eight in turn, in our DFT code, 14 runs (49 atoms): 103 to 1,815 s each on 4 vCPUs (AMD EPYC, Intel Xeon).", "relaxations with a learned potential, and not DFT (49 atoms): 8 s on one shared H100.", "relaxations with the learned potential PET-MAD, and not DFT (49 atoms): 138 s on 16 vCPUs (AMD EPYC).", "r²SCAN+rVV10 single point in our DFT code, 5 runs (144 to 145 atoms): 40 to 186 s each on 16 vCPUs (AMD EPYC, Intel Xeon).", "r²SCAN+rVV10 relaxation in our DFT code, 10 runs (145 atoms): 105 to 865 s each on 16 vCPUs (AMD EPYC, Intel Xeon).", "HSE06 single point in our DFT code (144 atoms): 17 s on one H200.", "HSE06 relaxation in our DFT code, 8 runs (145 atoms): 14 to 38 s each on one H100.", "HSE06 search for a lower electronic state in our DFT code, 3 runs (145 atoms): 51 to 58 s each on one H100.", "r²SCAN+rVV10 search for a lower electronic state in our DFT code, 3 runs (145 atoms): 145 to 808 s each on 16 vCPUs (AMD EPYC, Intel Xeon).", "screened hybrid single point in our DFT code (144 atoms): 36 s on one H200.", "screened hybrid single point with a search for a lower electronic state in our DFT code, 3 runs (145 atoms): 64 to 129 s each on one H100.", "rev-vdW-DF2 single point in our DFT code (144 atoms): 67 s on 16 vCPUs (AMD EPYC).", "rev-vdW-DF2 relaxation with a search for a lower electronic state in our DFT code, 3 runs (145 atoms): 123 to 286 s each on 16 vCPUs (AMD EPYC, Intel Xeon).", "r²SCAN+rVV10 spin–orbit single point in our DFT code (144 atoms): 14 s on one H200.", "r²SCAN+rVV10 spin–orbit single point with a search for a lower electronic state in our DFT code, 3 runs (145 atoms): 14 to 42 s each on one H100."]}